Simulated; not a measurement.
{"formula": "MgZn3F8", "space_group": "Cm", "property": "spin–orbit splittings at the band edges", "method": {"name": "r²SCAN with spin–orbit coupling", "program": "dft", "known_error": "In our tests on 11 semiconductors with no atom heavier than tellurium, r²SCAN's split-off energies were typically 5% under the measured ones (in Carrier and Wei, arXiv:cond-mat/0403409), while its gaps are usually too narrow, and its spin splittings have had only one test against measurement (Sakano et al., arXiv:1205.3005)."}, "notes": ["The bands, and so the gap, were made self-consistent with spin–orbit coupling, with no atom moved.", "Coordinates of k are in the reciprocal axes of the conventional cell.", "The remaining notes are on the crystal's structure and ground state.", "The gap of a halide in r²SCAN is typically 25 to 35% too narrow, by our tests."], "structure": {"cell": {"a": 12.755, "b": 3.901, "c": 6.671, "beta": 106.92}, "sites": [["Mg", "2a", 0, 0, 0], ["Zn", "2a", 0.1008, 0, 0.5893], ["Zn", "2a", 0.2994, 0, 0.0063], ["Zn", "2a", 0.3992, 0, 0.5939], ["F", "2a", 0.0616, 0, 0.2927], ["F", "2a", 0.1359, 0, 0.9172], ["F", "2a", 0.2637, 0, 0.6822], ["F", "2a", 0.3294, 0, 0.3028], ["F", "2a", 0.468, 0, 0.9502], ["F", "2a", 0.5605, 0, 0.5982], ["F", "2a", 0.8415, 0, 0.0003], ["F", "2a", 0.9359, 0, 0.6655]], "relaxed_in": "r²SCAN", "starting_structure": "a calculated one from the Alexandria database"}, "values": {"r²SCAN_gap_without_the_coupling_eV": 4.78, "r²SCAN_gap_with_the_coupling_eV": 4.77, "valence_top_at": "near k = (0, 0.5, 0.5)", "conduction_bottom_at": "Γ", "valence_spin_splitting_meV": 1, "conduction_spin_splitting_meV": 0, "conduction_spin_splitting_coefficient_α_eV_Å": "under 0.05"}, "ground_state": {"method": "r²SCAN", "program": "dft", "energy_above_hull_meV_per_atom": 68, "magnetic_order": "none"}, "notes_on_the_results": {"notes": ["Without the coupling, neither edge is a threefold level that lies clear of the other bands, so no split-off energy is given.", "Spins at the valence edge: the band's two branches lie 1.4 meV apart. The edge is a valley away from the k-points at which time reversal makes them meet, so it has no linear coefficient.", "Spins at the conduction edge: the band's two branches lie within 1 meV of each other. Near Γ they have no splitting that is linear in k, or one with a coefficient under 0.05 eV Å."]}, "run_times": {"this_property": ["r²SCAN+SOC single point with band energies (12 atoms, 72 k-points, with a search for the band edges over many further k-points): 26 s on 16 vCPUs (AMD EPYC)."]}}